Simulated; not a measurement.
{"formula": "MgAl2SiN4", "space_group": "I-42m", "property": "point defect", "of": {"defect": "N vacancy"}, "method": {"name": "HSE06 supercell at one k-point, with the atoms held where r²SCAN left them after a search in PBEsol, and corrected for its size", "program": "VASP 6.6.1, with our DFT code for the band gap and the permittivities, and pydefect 0.10.1 for the correction", "known_error": "Seven anion vacancies' levels were 0.5 eV from measured ones on average."}, "notes": ["Charges from +3 to −1 were calculated, in a supercell of 80 atoms whose images lie 9.5 Å apart. There, at one mean-value k-point, away from Γ, VASP relaxed 13 defect structures with PBEsol, and then, with r²SCAN, the best at each charge that the defect held. A relaxation stops, often at its first step in the second functional, once it is predicted to gain under 4 meV more in the first or 8 meV in the second, and that gain is counted. One that runs out of steps may have up to 50 meV left. The size correction (after Kumagai and Oba) uses a static permittivity of 7.8 to 8.6 by axis.", "The remaining notes are on the crystal's structure and ground state.", "The gap in r²SCAN is typically 20 to 30% too narrow, by our tests."], "caution": "Some of these results are doubtful; see the notes after them.", "values": {"host_band_gap_eV": 4.48, "stable_charges": [3, 2, 1, 0, -1], "transition_levels": [{"charges": "+3/+2", "above_valence_band_eV": 0.64, "below_conduction_band_eV": 3.84}, {"charges": "+2/+1", "above_valence_band_eV": 0.92, "below_conduction_band_eV": 3.56}, {"charges": "+1/0", "above_valence_band_eV": 3.93, "below_conduction_band_eV": 0.55}, {"charges": "0/-1", "above_valence_band_eV": 4.46, "below_conduction_band_eV": 0.03}]}, "structure": {"cell": {"a": 4.466, "c": 8.417}, "sites": [["Mg", "2a", 0, 0, 0], ["Al", "4d", 0, 0.5, 0.25], ["Si", "2b", 0, 0, 0.5], ["N", "8i", 0.2211, 0.2211, 0.3737]], "relaxed_in": "r²SCAN", "starting_structure": "a calculated one from the Alexandria database"}, "ground_state": {"method": "r²SCAN", "program": "our DFT code", "energy_above_hull_meV_per_atom": 43, "magnetic_order": "none"}, "notes_on_the_results": {"notes": ["VASP then ran HSE06 on five of the defect's structures and on the perfect cell, with the atoms held. Those are the states that were stable in r²SCAN or might become so, and the hybrid hasn't tested any other charge. The valence-band top is the perfect cell's highest level, moved by r²SCAN's step from its k-point to the true top, and the gap of 4.5 eV is HSE06's by our DFT code.", "As the Fermi level rises through the gap, the defect's charge goes from +3 to +2, then +1, then 0, then −1. (+3/+2) lies 0.64 eV above the valence-band top and 3.84 eV below the conduction-band bottom. (+2/+1) lies 0.92 eV above the valence-band top and 3.56 eV below the conduction-band bottom. (+1/0) lies 3.93 eV above the valence-band top and 0.55 eV below the conduction-band bottom. (0/−1) lies 4.46 eV above the valence-band top and 0.03 eV below the conduction-band bottom.", "Counting from the valence-band top, the study from r²SCAN's energies, in the same gap, has (+3/+2) at 0.65 eV; (+2/+1) at 1.05 eV; (+1/0) at 3.95 eV.", "At a charge of +3, its nearest Si (at first 1.75 Å away) moves about 0.45 Å outwards, its 2 nearest Al (at first 1.90 Å away) move about 0.45 Å outwards, and its nearest Mg (at first 2.06 Å away) moves about 0.25 Å outwards. At a charge of +2, with one unpaired electron and 55% of the atoms' spin on five N and one Si, its nearest Si (at first 1.75 Å away) moves about 0.25 Å outwards, its 2 nearest Al (at first 1.90 Å away) move about 0.25 Å outwards, and its nearest Mg (at first 2.06 Å away) moves about 0.1 Å outwards. At a charge of +1, its nearest Si (at first 1.75 Å away) moves about 0.05 Å outwards, its 2 nearest Al (at first 1.90 Å away) move about 0.1 Å outwards, and its nearest Mg (at first 2.06 Å away) moves by under 0.05 Å on average. At a charge of 0, with one unpaired electron, its nearest Si (at first 1.75 Å away) moves by under 0.05 Å on average, its 2 nearest Al (at first 1.90 Å away) move by under 0.05 Å on average, and its nearest Mg (at first 2.06 Å away) moves about 0.1 Å inwards. At a charge of −1, its nearest Si (at first 1.75 Å away) moves about 0.05 Å outwards, its 2 nearest Al (at first 1.90 Å away) move about 0.05 Å inwards, and its nearest Mg (at first 2.06 Å away) moves about 0.2 Å inwards.", "The level (0/−1) lies so near the conduction-band bottom that the charge −1 may not be stable. HSE06 often makes so wide a gap too narrow, by a few tenths of an eV or, in the widest, by over 2 eV, so levels may lie further from one edge or both than is given, and one just inside the true gap may be missed."]}, "run_times": {"this_property": ["Our DFT code, r²SCAN single point (8 atoms, 5×5×5 k-mesh): 6 s on 4 vCPUs (AMD EPYC).", "Our DFT code, HSE06 single point with band energies (8 atoms, 75 k-points, bands at 4 k-points): 20 s on 16 vCPUs (AMD EPYC).", "Our DFT code, r²SCAN single point with band energies (8 atoms, 245 k-points, bands at 4 k-points): 7 s on 4 vCPUs (AMD EPYC).", "Our DFT code, r²SCAN DFPT Γ-point phonons, permittivity and Born charges with their ground state (8 atoms, 5×5×5 k-mesh, further k-points of its own for the field's response): 16 s on 4 vCPUs (Intel Xeon 6975P-C).", "pydefect, finite-size charge corrections, 18 runs: 2 to 3 s each on 4 vCPUs (AMD EPYC), summing to 41 s.", "Its runs, timed or not, include those on the perfect crystal, and the semilocal search for the defect's structures."]}}